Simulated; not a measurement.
{"material": "Pd₃Sn on AlGaN₂(0001)", "family": "contacts to nitride semiconductors", "design": {"semiconductor": "AlGaN2", "face": "(0001)", "contact": "Pd3Sn"}, "name": "Pd₃Sn on AlGaN₂(0001)", "semiconductor": "AlGaN2", "semiconductor_face": "(0001)", "contact": "Pd3Sn", "contact_structure": "relaxed from COD 9004160", "contact_space_group": "Pm-3m", "spin": "none, so any magnetic order is left out", "terminating_element": null, "segregated_element": null, "method": "Periodic cells of alternating semiconductor and contact, each with two interfaces and its own orientation of the contact, which takes the strain. The learned potential PET-MAD chose each cell's endings and arrangement. Our DFT code then relaxed all but the semiconductor's middle in r²SCAN (PAW, 480 eV). A barrier joins r²SCAN's Fermi level to the bulk's HSE06 band edges through the electrostatic potential in that middle, with spin–orbit coupling in the valence edge. It is the named face's, and the interface energy is the mean of that face's and the opposite one's. The interface energy is against the bulk semiconductor and the strained contact, whose strain energy is the learned potential's, at the chemical potentials given, which are in the middle of any range that is left free, and against the pure element for any added atoms. That with no reservoir has each cell at the potentials that favour it least, of those that the two crystals allow with the difference between the two mixed elements held as given. A relaxation has settled once its forces are under 0.12 eV/Å and the next step promises under 0.03 eV, or once they are under 0.35 eV/Å and two steps have gained under 0.03 eV.", "check_against_measurements": {"summary": "This method failed its comparison with measurements on such contacts. Against published electron barriers of 13 contacts on GaN and AlN, it was 1.16 eV off (root mean square), though studies of n-type and p-type layers differ by more than that among themselves. Within one study, the difference between two contacts was 1.00 eV off, which is worse than the 0.42 eV of predicting none. AlGaN₂, BN, most compounds and interface energies are unchecked. That comparison came before the search was made to favour stoichiometric faces, and a rerun of most of its cases was still worse than predicting none. The calculated gaps of GaN and AlN are 3.15 and 5.61 eV, against a measured 3.43 (Liu et al., MRS Proceedings) and 6.02 (Physical Review B 82, 075208, 2010). So these values are this method's, and aren't known to be a real contact's.", "properties": {}}, "notes": ["with one cell, the barrier is that of the arrangement found, and another search could give a different one", "across this face the ordered alloy is a stack of pure planes, and each face is tried with only three of its four endings, so which parent compound's layer the contact meets, and a surplus of up to a plane, needn't be a preference", "on this polar face the barrier is rough, as the potential's slope in the semiconductor's middle is followed in a straight line to the face", "every interface is clean and at 0 K; the search lets the outer 3 to 4 Å of each crystal mix, which for a reactive metal can take up most or all of the contact, as that may be only 11 Å thick", "the search is short and can miss the lowest arrangement, and the barriers have no image lowering or band bending", "the k-mesh is shifted to leave out the zone's centre, so states at a band's very edge aren't sampled; a negative barrier means that the Fermi level lies in the band, and its size is rough", "VASP supplied the band edges' small steps from the k-mesh to the true extrema, and the spin–orbit shift", "the two mixed elements' chemical potentials differ as the energies of formation of AlN and GaN do, or as nearly as the contact allows", "in choosing the cells, any more or less N than a stoichiometric face has was priced at whichever end of the semiconductor's range of chemical potentials favours it least", "AlGaN₂ is an ordered crystal, which stands for the alloy with equal parts", "the search could add or remove outer atoms, so the element that meets the contact needn't be the one that usually ends this face"], "electron_barrier_eV": 1.94, "hole_barrier_eV": 2.25, "hse06_band_gap_eV": 4.18, "interface_energy_J_per_m2": 1.02, "interface_energy_with_no_reservoir_J_per_m2": 1.53, "values_are": "means over the cells", "cells_without_a_result": 0, "barrier_standard_error_eV": 0.27, "barrier_standard_error_is": "from the 0.27 eV by which such a contact's cells usually scatter", "chemical_potentials_against_the_elements_eV": {"Al": -2.6, "Ga": -0.65, "N": -0.65, "Pd": -0.36, "Sn": -1.08}, "cells": [{"contact_face": "(111)", "contact_strains_percent": [-3.7, -3.7], "area_angstrom2": 25.7, "formula": "Al12Ga14N24Pd19Sn6", "electron_barrier_eV": 1.94, "hole_barrier_eV": 2.25, "interface_energy_J_per_m2": 1.02, "rough_electron_barrier_at_the_opposite_face_eV": 1.89, "k_mesh": [6, 6, 1], "largest_force_eV_per_angstrom": 0.094, "relaxation_settled": true, "thickest_mixed_layer_angstrom": 0.0, "contact_atoms": 25, "contact_atoms_over_3.6_angstrom_from_the_semiconductors": 17, "structure_from_the_learned_potential": {"lattice_angstrom": [[0.0, 5.448, 0.0], [-4.718, -2.724, 0.0], [-1.307, 1.057, 37.088]], "species": ["Sn", "Pd", "Pd", "Pd", "Sn", "Pd", "Pd", "Pd", "Pd", "Ga", "Ga", "N", "N", "N", "Al", "Al", "Al", "N", "N", "N", "Ga", "Ga", "Ga", "N", "N", "N", "Al", "Al", "Al", "N", "N", "N", "Ga", "Ga", "Ga", "N", "N", "N", "Al", "Al", "Al", "N", "N", "N", "Ga", "Ga", "Ga", "N", "N", "N", "Al", "Al", "Al", "N", "N", "N", "Ga", "Ga", "Ga", "Pd", "Pd", "Pd", "Sn", "Pd", "Pd", "Pd", "Sn", "Pd", "Pd", "Sn", "Pd", "Pd", "Pd", "Sn", "Pd"], "cartesian_positions_angstrom": [[-1.802, 4.387, -14.358], [-4.173, 0.275, -14.468], [-4.172, 3.039, -14.456], [-1.787, 1.656, -14.456], [-3.401, 1.644, -12.332], [-0.982, 3.04, -11.924], [-0.984, 0.34, -11.811], [-3.349, -1.05, -11.802], [-2.767, 2.043, -9.899], [-1.729, 4.419, -9.855], [-0.182, 1.717, -9.835], [-1.574, -0.907, -7.927], [-4.718, -0.912, -7.915], [-3.147, 1.814, -7.796], [-3.147, 0.018, -7.324], [-4.703, 2.709, -7.321], [-1.589, 2.715, -7.303], [-3.148, -0.012, -5.434], [-0.013, 0.004, -5.432], [-1.562, 2.732, -5.421], [-4.718, -0.909, -4.752], [-1.575, 4.542, -4.75], [-3.147, 1.816, -4.77], [-4.718, -0.908, -2.798], [-1.573, 4.54, -2.798], [-3.145, 1.816, -2.798], [-3.145, 0.0, -2.226], [0.0, 0.0, -2.226], [-1.573, 2.724, -2.226], [-3.145, 0.0, -0.334], [0.0, 0.0, -0.334], [-1.573, 2.724, -0.334], [-4.718, -0.908, 0.334], [-1.573, 4.54, 0.334], [-3.145, 1.816, 0.334], [-4.718, -0.908, 2.3], [-1.573, 4.54, 2.3], [-3.145, 1.816, 2.3], [-3.145, 0.0, 2.872], [0.0, 0.0, 2.872], [-1.573, 2.724, 2.872], [-3.146, 0.001, 4.772], [-0.002, 0.001, 4.771], [-1.574, 2.724, 4.765], [-4.722, -0.906, 5.426], [-1.573, 4.537, 5.425], [-3.144, 1.82, 5.426], [-1.571, 4.535, 7.397], [-3.139, 1.821, 7.398], [-0.008, 1.819, 7.398], [-3.146, 0.001, 7.936], [0.0, 0.001, 7.946], [-1.573, 2.726, 7.982], [-3.146, 0.002, 9.829], [-4.72, 2.725, 9.848], [-1.574, 2.725, 9.916], [-3.17, 1.796, 10.537], [-4.688, -0.915, 10.535], [-1.583, -0.876, 10.538], [-3.982, -1.342, 12.942], [-3.855, 1.406, 12.951], [-1.538, -0.079, 12.951], [-1.553, 2.72, 13.198], [-0.787, 1.332, 15.478], [-3.13, 2.747, 15.481], [-0.732, 4.069, 15.48], [-3.122, -0.01, 15.399], [-2.334, 4.086, 17.848], [-2.345, 1.352, 17.849], [-4.695, 2.715, 17.906], [-4.69, -0.015, 17.849], [-3.906, 1.35, 20.263], [-3.904, -1.367, 20.267], [-1.548, 2.715, 20.177], [-1.553, -0.006, 20.265]]}, "structure_relaxed_in_r2scan": {"lattice_angstrom": [[0.0, 5.448, 0.0], [-4.718, -2.724, 0.0], [-1.33, 1.017, 37.102]], "species": ["Sn", "Pd", "Pd", "Pd", "Sn", "Pd", "Pd", "Pd", "Pd", "Ga", "Ga", "N", "N", "N", "Al", "Al", "Al", "N", "N", "N", "Ga", "Ga", "Ga", "N", "N", "N", "Al", "Al", "Al", "N", "N", "N", "Ga", "Ga", "Ga", "N", "N", "N", "Al", "Al", "Al", "N", "N", "N", "Ga", "Ga", "Ga", "N", "N", "N", "Al", "Al", "Al", "N", "N", "N", "Ga", "Ga", "Ga", "Pd", "Pd", "Pd", "Sn", "Pd", "Pd", "Pd", "Sn", "Pd", "Pd", "Sn", "Pd", "Pd", "Pd", "Sn", "Pd"], "cartesian_positions_angstrom": [[-1.8, 4.394, -14.365], [-4.174, 0.278, -14.474], [-4.17, 3.05, -14.43], [-1.778, 1.662, -14.432], [-3.418, 1.624, -12.336], [-0.99, 3.023, -11.894], [-0.995, 0.329, -11.785], [-3.372, -1.061, -11.792], [-2.801, 2.046, -9.9], [-1.747, 4.416, -9.85], [-0.204, 1.698, -9.816], [-1.572, -0.906, -7.924], [-4.717, -0.911, -7.902], [-3.142, 1.817, -7.796], [-3.145, 0.018, -7.324], [-4.702, 2.711, -7.32], [-1.587, 2.716, -7.304], [-3.145, -0.01, -5.428], [-0.01, 0.002, -5.426], [-1.562, 2.732, -5.416], [-4.716, -0.909, -4.755], [-1.574, 4.542, -4.752], [-3.146, 1.815, -4.771], [-4.718, -0.908, -2.798], [-1.573, 4.54, -2.798], [-3.145, 1.816, -2.798], [-3.145, 0.0, -2.226], [0.0, 0.0, -2.226], [-1.573, 2.724, -2.226], [-3.145, 0.0, -0.334], [0.0, 0.0, -0.334], [-1.573, 2.724, -0.334], [-4.718, -0.908, 0.334], [-1.573, 4.54, 0.334], [-3.145, 1.816, 0.334], [-4.718, -0.908, 2.3], [-1.573, 4.54, 2.3], [-3.145, 1.816, 2.3], [-3.145, 0.0, 2.872], [0.0, 0.0, 2.872], [-1.573, 2.724, 2.872], [-3.146, 0.001, 4.768], [-0.001, 0.002, 4.767], [-1.573, 2.725, 4.76], [-4.723, -0.904, 5.425], [-1.573, 4.536, 5.424], [-3.142, 1.82, 5.424], [-1.574, 4.534, 7.387], [-3.138, 1.824, 7.387], [-0.009, 1.823, 7.388], [-3.147, 0.004, 7.938], [-0.001, 0.002, 7.94], [-1.574, 2.728, 7.993], [-3.147, 0.007, 9.818], [-4.721, 2.727, 9.825], [-1.575, 2.73, 9.924], [-3.181, 1.799, 10.557], [-4.684, -0.92, 10.542], [-1.58, -0.861, 10.554], [-3.983, -1.33, 12.948], [-3.831, 1.428, 12.976], [-1.512, -0.084, 12.97], [-1.536, 2.731, 13.206], [-0.781, 1.33, 15.501], [-3.125, 2.741, 15.502], [-0.731, 4.064, 15.522], [-3.12, -0.015, 15.39], [-2.335, 4.081, 17.884], [-2.356, 1.338, 17.865], [-4.697, 2.71, 17.914], [-4.687, -0.033, 17.886], [-3.912, 1.344, 20.293], [-3.906, -1.376, 20.32], [-1.555, 2.704, 20.164], [-1.554, -0.01, 20.298]]}}], "notes_on_the_results": {"notes": ["the search could add or remove atoms at the chemical potentials given, as if from a reservoir, and the interface energy includes what that gained; had the two crystals been their only source, with pure elements left over or the alloy's proportions shifted, the same cells would give 1.53 J/m², or less if those elements reacted in turn"]}, "run_times": ["structure search with the learned potential PET-MAD (75 atoms): 278 s on 16 vCPUs (AMD EPYC).", "r²SCAN relaxation in our DFT code (75 atoms): 111 s on 16 vCPUs (AMD EPYC).", "r²SCAN single point in our DFT code (75 atoms): 370 s on 16 vCPUs (AMD EPYC)."]}